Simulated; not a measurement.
{"formula": "BaGe", "space_group": "Cmcm", "property": "Seebeck coefficient against doping and temperature", "of": {"carriers": "holes"}, "method": {"name": "Boltzmann equation at a constant relaxation time, on HSE06's bands with spin–orbit coupling, as our own script fitted them to its levels and r²SCAN's", "program": "The DFT code and BoltzTraP2 26.3.1", "known_error": "In our tests on five undoped semimetals at 300 K, it had the wrong sign in two, and missed the measured coefficients by 8 to 79 μV/K, while it gave another, Fe₂VAl, a false gap of about 1 eV. In later tests with the DFT code on ScAs and WSi₂, whose bands overlap by over 1 eV, it had the right signs, and missed their small coefficients by up to 7 μV/K. Our only test on a doped crystal whose bands overlap by over 0.1 eV in r²SCAN was Cu₃SbSe₄, which is really a semiconductor, and there it missed measured coefficients by up to 370 μV/K."}, "notes": ["BoltzTraP2 interpolated the bands from 811 k-points that symmetry leaves distinct, and misses further points near the edges by about 8 meV.", "Each mass is that of one parabolic band with as many holes and the same conductivity or Seebeck coefficient. Those are of the holes alone, and count the undoped crystal's own among them.", "While one sign of carrier conducts, the coefficient depends on how the relaxation time changes with energy, and not on its length. The second set of values has scattering in proportion to the density of states, which in doped crystals missed measurements by more, nearly always falling short, and sometimes had the wrong sign. Among undoped semimetals it had the measured sign in CoSi, NbP, NbAs, TaAs and ScAs, but on r²SCAN's bands not in Fe₂VAl.", "Doping only moves the Fermi level in the static crystal's bands, which is crude at 10²¹ per cm³. Phonon drag and polarons are left out, and whether the crystal can be so doped or so heated isn't calculated."], "caution": "Some of these results are doubtful; see the notes after them.", "structure": {"cell": {"a": 5.08, "b": 12.061, "c": 4.322}, "sites": [["Ba", "4c", 0, 0.1365, 0.25], ["Ge", "4c", 0, 0.4361, 0.25]], "relaxed_in": "r²SCAN", "starting_structure": "a measured one from the Crystallography Open Database"}, "values": {"net_doping_per_cm3": [1e+18, 1e+19, 1e+20, 1e+21], "seebeck_coefficient_microvolt_per_K": {"300 K": [-7, -7, -5, 8], "600 K": [-11, -10, -7, 14], "900 K": [-16, -15, -12, 15]}, "seebeck_coefficient_with_scattering_by_density_of_states_microvolt_per_K": {"300 K": [33, 34, 39, -5], "600 K": [45, 45, 44, -6], "900 K": [43, 43, 41, -2]}, "seebeck_coefficient_by_axis_microvolt_per_K": {"a": {"300 K": [-1, -1, -1, 7], "600 K": [-3, -3, -1, 15], "900 K": [-6, -5, -3, 22]}, "b": {"300 K": [-63, -63, -63, -5], "600 K": [-98, -99, -98, -20], "900 K": [-129, -129, -129, -61]}, "c": {"300 K": [-4, -4, -1, 8], "600 K": [-4, -4, -1, 15], "900 K": [-7, -6, -3, 14]}}, "conductivity_over_relaxation_time_1e18_per_ohm_m_s": {"300 K": [73, 73, 72, 85], "600 K": [76, 76, 75, 85], "900 K": [80, 80, 79, 86]}, "conductivity_over_relaxation_time_by_axis_1e18_per_ohm_m_s": {"a": {"300 K": [72, 72, 72, 77], "600 K": [72, 72, 72, 79], "900 K": [75, 75, 74, 82]}, "b": {"300 K": [16, 16, 13, 6.0], "600 K": [17, 17, 15, 6.4], "900 K": [18, 18, 17, 7.4]}, "c": {"300 K": [130, 130, 130, 170], "600 K": [140, 140, 140, 170], "900 K": [150, 150, 150, 170]}}, "undoped_seebeck_coefficient_microvolt_per_K": {"300 K": -7, "600 K": -11, "900 K": -16}, "undoped_seebeck_coefficient_with_scattering_by_density_of_states_microvolt_per_K": {"300 K": 33, "600 K": 45, "900 K": 43}, "undoped_seebeck_coefficient_by_axis_microvolt_per_K": {"a": {"300 K": -1, "600 K": -3, "900 K": -6}, "b": {"300 K": -63, "600 K": -98, "900 K": -129}, "c": {"300 K": -4, "600 K": -4, "900 K": -7}}, "undoped_conductivity_over_relaxation_time_1e18_per_ohm_m_s": {"300 K": 73, "600 K": 76, "900 K": 80}, "undoped_conductivity_over_relaxation_time_by_axis_1e18_per_ohm_m_s": {"a": {"300 K": 72, "600 K": 72, "900 K": 75}, "b": {"300 K": 16, "600 K": 17, "900 K": 18}, "c": {"300 K": 130, "600 K": 140, "900 K": 150}}, "undoped_carriers_of_each_sign_per_cm3": {"300 K": 2.9e+20, "600 K": 3.4e+20, "900 K": 4.1e+20}, "fermi_level_below_the_valence_band_top_eV": {"300 K": [0.26, 0.26, 0.28, 0.52], "600 K": [0.27, 0.27, 0.29, 0.52], "900 K": [0.29, 0.29, 0.31, 0.51]}, "conductivity_mass_in_electron_masses": {"300 K": [0.18, 0.19, 0.19, 0.34], "600 K": [0.21, 0.21, 0.21, 0.35], "900 K": [0.24, 0.24, 0.25, 0.37]}, "seebeck_mass_in_electron_masses": {"300 K": [0.38, 0.38, 0.38, 0.37], "600 K": [0.41, 0.41, 0.4, 0.38], "900 K": [0.42, 0.42, 0.42, 0.37]}, "highest_power_factor_over_relaxation_time_1e10_W_per_m_K2_s": {"300 K": 0.5, "600 K": 1.7, "900 K": 1.9}, "doping_at_that_power_factor_per_cm3": {"300 K": 9e+20, "600 K": 1e+21, "900 K": 1e+21}, "seebeck_coefficient_at_that_power_factor_microvolt_per_K": {"300 K": 8, "600 K": 14, "900 K": 15}, "overlap_of_these_bands_eV": 0.59}, "ground_state": {"method": "r²SCAN", "program": "dft", "energy_above_hull_meV_per_atom": 0, "magnetic_order": "none"}, "notes_on_the_results": {"notes": ["The bands are r²SCAN's, corrected by a fit to HSE06's own levels at 84 k-points. Near the edges the fit misses a point that is left out of it by about 7 meV, on average.", "The bands have an overlap of 0.59 eV, against an overlap of 0.50 eV in r²SCAN with spin–orbit coupling. A narrow gap or an overlap can change much with the method, and these results with it.", "Within 0.3 eV of their top, the valence bands have maxima at a point near k = (0, 0.4, 0.14) (4 valleys) and at a point near k = (0, 0.9, 0.17) (4 valleys, 0.01 eV lower). Here k is in the reciprocal axes of the conventional cell. Valleys with a barrier of under 15 meV between them count as one.", "If the real crystal has a gap, even HSE06 may leave it too narrow or closed, since the structure was relaxed without one, which can move the bonds that set it.", "The undoped crystal's own electrons and holes change the coefficient by 10 μV/K or more up to 10²⁰ per cm³ at 300 K, up to 10²⁰ at 600 K and up to 10²¹ at 900 K, and the second set's often at heavier doping and lower temperature too. Those values, of which some even have their sign reversed, hang on the overlap, and on giving electrons and holes the same relaxation time.", "The undoped values hang on the overlap, and the coefficient above all on the assumption that electrons and holes have the same relaxation time. At 300, 600 and 900 K the two sets disagree even in its sign, so the bands alone don't settle it.", "The values without an axis are for grains of all orientations side by side. It can conduct under 5% as well along b as it does at best, so the coefficient there is of little use, and a few carriers of the other sign can set it.", "The highest power factor is sought among the dopings of 10¹⁷ to 10²¹ per cm³ that give the coefficient the carriers' own sign, and leave the Fermi level within 0.5 eV of the overlap. At 600 and 900 K it is still rising at one of those limits. At 300, 600 and 900 K its coefficient is under 100 μV/K in size, so the carriers' own conduction of heat would leave a poor thermoelectric."]}, "run_times": {"this_property": ["r²SCAN+SOC single point with band energies, 9 runs (4 atoms, 384 k-points): from 10 s (bands at 16 k-points) to 21 s (bands at 134 k-points) on 16 vCPUs (AMD EPYC), summing to 2.4 min.", "Gaussian-process model of a hybrid's correction to the bands, 4 runs: 2 to 3 s each on 4 vCPUs (AMD EPYC), summing to 9 s.", "HSE06+SOC single point with band energies, 3 runs (4 atoms, 48 k-points, light settings): from 5.0 min (bands at 20 k-points) to 6.5 min (bands at 28 k-points) on 16 vCPUs (AMD EPYC), summing to 17 min.", "BoltzTraP2, band interpolation and Boltzmann transport (4 atoms, 5 bands, 811 irreducible k-points): 35 s on 4 vCPUs (AMD EPYC).", "BoltzTraP2, band interpolation and search for valleys (4 atoms, 5 bands, 811 irreducible k-points): 30 s on 4 vCPUs (AMD EPYC).", "Together these used 5.2 vCPU-hours."]}}